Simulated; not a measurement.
{"formula": "Zn2GaO2N", "space_group": "Cmc2_1", "property": "quasiparticle band gap", "method": {"name": "G₀W₀ from r²SCAN with the DFT code's correction for the incomplete basis and the self-energy's off-diagonal terms, without phonons or spin–orbit coupling, but for the values that name the coupling", "program": "The DFT code, with the basis correction and the off-diagonal terms from", "known_error": "In our tests on 8 compounds of Zn, G₀W₀ from r²SCAN with the basis correction and the self-energy's diagonal alone missed 4 measured band gaps by 0.3 eV on average (by 11% in the median) and by 0.6 at worst, and was too wide in 3 and too narrow in 1. It lay from 0.13 eV below to 1.20 eV above the 4 measured optical gaps, which excitons can lower, and differed from them by 18% in the median. Spin–orbit coupling was included in those tests. This record also has the off-diagonal terms, which usually narrow the gaps of Zn's oxides. With them and with spin–orbit coupling, in 3 compounds of Zn, G₀W₀ from r²SCAN missed 3 measured band gaps by 0.2 eV on average (by 9% in the median) and by 0.3 at worst, and was too wide in 2 and too narrow in 1."}, "notes": ["For the gap with spin–orbit coupling, each band edge is moved as the coupling moves it in r²SCAN.", "Excitons absorb light below this gap: by some tens of meV in a covalent semiconductor, by up to several tenths of an eV in an oxide, and by 1 to 4 eV where molecular ions or separate groups, such as NO₂⁻ or VO₄³⁻, hold them."], "values": {"band_gap_eV": 3.13, "gap_type": "direct", "valence_top_at": "Γ", "conduction_bottom_at": "Γ", "least_direct_gap_eV": 3.13, "numerical_error_eV": 0.26, "quasiparticle_weight_at_valence_top": 0.76, "quasiparticle_weight_at_conduction_bottom": 0.81, "gap_between_the_same_states_in_r²SCAN_eV": 1.6, "gap_between_the_same_states_with_bare_exchange_eV": 10.2, "band_gap_with_spin_orbit_eV": 3.13, "least_direct_gap_with_spin_orbit_eV": 3.13}, "structure": {"cell": {"a": 9.607, "b": 5.59, "c": 5.229}, "sites": [["Zn", "8b", 0.1613, 0.1707, 0], ["Ga", "4a", 0, 0.3443, 0.4941], ["O", "8b", 0.1602, 0.1729, 0.6118], ["N", "4a", 0, 0.3433, 0.1331]], "relaxed_in": "r²SCAN", "starting_structure": "a calculated one from the Alexandria database"}, "ground_state": {"method": "r²SCAN", "program": "dft", "energy_above_hull_meV_per_atom": 18, "band_gap_eV": 1.57, "magnetic_order": "none"}, "notes_on_the_results": {"notes": ["On 48 k-points, with the screening and the empty bands cut off at 100 eV, G₀W₀'s gap is an unconverged 2.68 eV between the two states that form the edges with the basis correction, but before the bands mix. Extrapolating the mesh, from 32 and 48 points, changes that by +0.07 eV. The DFT code's own correction for the incomplete basis, taken from two further runs on that finer mesh, one without it and one with it and with the program's own choice of bands and screening cutoff, changes it by +0.49 eV. The self-energy's off-diagonal terms, which let the bands mix, are from one more run on that mesh, and change the gap by −0.10 eV. The numerical error is about ±0.26 eV, mostly from the basis. The basis's share of that error isn't measured for this crystal, but is taken as 40% of the correction, and at least 0.25 eV. That of the mixing isn't estimated, and is left out.", "Where r²SCAN mixes Zn's filled 3d levels into the valence top, the off-diagonal terms can undo part of that and raise the top, though no second code has checked by how much.", "The weights Z, the gaps between the same states and any remark on the bands' order are for the states before they mix.", "The compact d levels of Zn converge very slowly with the basis in GW, so where they form a band edge, the gap rests on the DFT code's correction for that basis, and may be off by a few tenths of an eV. Its accuracy isn't established for Zn, where the error may be larger.", "Spin–orbit coupling changes r²SCAN's gap by under 0.02 eV.", "The quasiparticle equation is linearised, but for the off-diagonal terms' effect, which is the difference between its roots with and without them. The weights Z are from the runs without the basis correction.", "The DFT code gives the quasiparticle levels and their correction for the basis, and our own scripts extrapolate them in k-points and interpolate them onto a denser mesh of k-points."]}, "run_times": {"this_property": ["G₀W₀@r²SCAN quasiparticle energies with their ground state, 2 runs (12 atoms, 373 bands, 100 eV screening cutoff): 29 s (32 k-points) and 45 s (48 k-points) on 4 vCPUs (AMD EPYC).", "r²SCAN single point with band energies (12 atoms, 72 k-points, bands at 17 k-points): 8 s on 4 vCPUs (AMD EPYC).", "G₀W₀@r²SCAN quasiparticle energies without the basis correction, with their ground state (12 atoms, 48 k-points, 373 bands, 100 eV screening cutoff): 2.6 min on 4 vCPUs (Intel Xeon).", "G₀W₀@r²SCAN quasiparticle energies with the basis correction, with their ground state (12 atoms, 48 k-points, 254 bands, 100 eV screening cutoff): 2.9 min on 4 vCPUs (Intel Xeon).", "G₀W₀@r²SCAN quasiparticle energies with the basis correction and off-diagonal terms, with their ground state (12 atoms, 48 k-points, 254 bands, 100 eV screening cutoff): 2.5 min on 4 vCPUs (Intel Xeon).", "r²SCAN+SOC single point with band energies (12 atoms, 72 k-points, with a search for the band edges over many further k-points): 3 s on one H100 GPU.", "Together these used 37 vCPU-minutes and 3 s of an H100."]}}